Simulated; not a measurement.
{"formula": "FeNbF6", "space_group": "P-1", "property": "orbital make-up of the electronic states", "method": {"name": "r²SCAN+U (U = 2.5 eV on Fe), with Löwdin's projections of the states", "program": "our DFT code", "known_error": "In our tests on eleven compounds of Cr to Ni, VASP's U, which acts on other orbitals than our DFT code's, gave the d states 1 to 9 points more of the valence edge, in one made the lowest empty state another band's, and moved the d states' centre up by up to 0.4 eV and the anion's p down by up to 0.6 in the five where those were compared, while another choice of orbitals often changes a share by 10 to 60% of itself."}, "notes": ["Our DFT code projects the states on free atoms' orbitals, made orthogonal by Löwdin's method, and our own script averages over energy, so counts and shares are approximate.", "A shell's centre is the mean energy of the middle 80% of its filled states, over all its element's atoms, and its marks are the means around their 10% and 90% points. Its count includes its share of the bonds, so a formally empty shell has one too.", "What a shell has below the lowest energy that is counted, as in the 2s bands of N, O and F, is left out, so its count can be short.", "Energies are from the valence-band top, and states are counted down to −12 eV. A shell may have gaps between its marks, so its centre is a mean and needn't be a level. Weight in a distant band can pull a mark far out, and the centre too.", "The U lowers the filled states of the shell that it acts on and raises the empty ones, so these figures depend on its size.", "The shares of the highest filled and the lowest empty state are means over any states that are degenerate with them. Those within 0.3 eV can differ, since a flatter band nearby can outweigh that state.", "The rest of the states lies in shells that aren't named, such as most elements' outer s, or in no orbital, as between the atoms. Most metals' empty p shells aren't projected on, so their neighbours' counts and shares take in part of that weight.", "The remaining notes are on the crystal's structure and ground state.", "r²SCAN+U can choose the wrong magnetic order, or give one to a crystal that really has none."], "caution": "The crystal's structure or ground state is in some doubt; see the notes after the results.", "structure": {"cell": {"a": 5.17, "b": 5.207, "c": 5.779, "alpha": 90.35, "beta": 119.18, "gamma": 118}, "sites": [["Fe", "1a", 0, 0, 0], ["Nb", "1g", 0, 0.5, 0.5], ["F", "2i", 0.1161, 0.2617, 0.7499], ["F", "2i", 0.1182, 0.3741, 0.2621], ["F", "2i", 0.5049, 0.1299, 0.2516]], "relaxed_in": "r²SCAN+U (U = 2.5 eV on Fe)", "starting_structure": "a measured one from the Crystallography Open Database"}, "values": {"filled_shells": {"Fe 3d": {"electrons_per_atom": 6.1, "centre_eV": -4.61, "lower_mark_eV": -8.0, "upper_mark_eV": -1.7}, "Nb 4d": {"electrons_per_atom": 2.5, "centre_eV": -5.66, "lower_mark_eV": -8.9, "upper_mark_eV": -0.1}, "F 2p": {"electrons_per_atom": 5.6, "centre_eV": -6.82, "lower_mark_eV": -8.5, "upper_mark_eV": -5.6}}, "shares_within_0.3_eV_of_the_valence_band_top_percent": {"Nb 4d": 75, "F 2p": 18, "Fe 3d": 2, "the rest": 5}, "shares_within_0.3_eV_of_the_conduction_band_bottom_percent": {"Nb 4d": 75, "F 2p": 17, "Fe 3d": 3, "the rest": 5}, "shares_of_the_highest_filled_state_percent": {"Nb 4d": 76, "F 2p": 21, "the rest": 4}, "shares_of_the_lowest_empty_state_percent": {"Nb 4d": 72, "F 2p": 14, "Fe 3d": 8, "the rest": 7}, "other_spins_edge_below_the_valence_band_top_eV": 3.37, "other_spins_edge_above_the_conduction_band_bottom_eV": 0.56, "top_and_bottom_have_opposite_spins": false}, "ground_state": {"method": "r²SCAN+U", "program": "our DFT code", "energy_above_hull_meV_per_atom": 2, "magnetic_order": "ferrimagnetic"}, "notes_on_the_results": {"notes": ["The remaining notes are on the crystal's structure and ground state.", "The electrons with a U may settle in several states, and this is the lowest that a search found in this cell.", "The crystal has moments on Nb, which has no U, and in our tests on such compounds the gap in r²SCAN+U was typically a third of HSE06's."]}, "run_times": {"this_property": ["Our DFT code, r²SCAN+U single point with density of states (8 atoms, 294 k-points, 2,028-point k-mesh for the density of states, spin-polarised): 43 s on 16 vCPUs (AMD EPYC)."]}}